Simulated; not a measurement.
{"formula": "SbPS4", "space_group": "P-1", "property": "point defect", "of": {"defect": "Al on Sb's site", "site": ["Sb", "2i", 0.4142, 0.4834, 0.8418]}, "method": {"name": "r²SCAN+rVV10 supercell at one k-point, searched from several starting structures in PBEsol, corrected for its size, and set against HSE06's band edges", "program": "VASP 6.6.1, with our DFT code for the band edges and the permittivity, and pydefect 0.10.1 for the correction", "known_error": "This sort of defect wasn't checked systematically, but donors' levels deeper than 0.1 eV were 0.4 eV from measured ones on average, and anion vacancies' 0.6 eV; formation energies were 0.5 eV off for Schottky and Frenkel pairs, nearly all in halides, and a like calculation of neutral oxygen vacancies was 0.8 eV off."}, "notes": ["The remaining notes are on the crystal's structure and ground state.", "The gap in r²SCAN+rVV10 is typically 20 to 30% too narrow, by our tests."], "caution": "Some of these results are doubtful; see the notes after them.", "structure": {"cell": {"a": 6.322, "b": 13.014, "c": 22.477, "alpha": 89.91, "beta": 90.07, "gamma": 93.39}, "sites": [["Sb", "2i", 0.085, 0.4965, 0.3203], ["Sb", "2i", 0.1194, 0.773, 0.0878], ["Sb", "2i", 0.1436, 0.9837, 0.342], ["Sb", "2i", 0.3522, 0.9945, 0.8212], ["Sb", "2i", 0.385, 0.2706, 0.5869], ["Sb", "2i", 0.4142, 0.4834, 0.8418], ["P", "2i", 0.066, 0.4323, 0.1751], ["P", "2i", 0.114, 0.7965, 0.4467], ["P", "2i", 0.1411, 0.023, 0.1287], ["P", "2i", 0.3572, 0.9337, 0.6752], ["P", "2i", 0.3999, 0.2946, 0.9451], ["P", "2i", 0.4267, 0.5197, 0.6295], ["S", "2i", 0.0066, 0.5787, 0.1997], ["S", "2i", 0.0317, 0.76, 0.3612], ["S", "2i", 0.0502, 0.9126, 0.1895], ["S", "2i", 0.1194, 0.9032, 0.8997], ["S", "2i", 0.1548, 0.1983, 0.5022], ["S", "2i", 0.1578, 0.9253, 0.6037], ["S", "2i", 0.189, 0.1911, 0.9845], ["S", "2i", 0.2133, 0.6468, 0.8476], ["S", "2i", 0.2424, 0.6308, 0.6615], ["S", "2i", 0.1953, 0.8671, 0.7469], ["S", "2i", 0.2645, 0.4458, 0.5601], ["S", "2i", 0.2671, 0.4364, 0.943], ["S", "2i", 0.211, 0.3665, 0.2474], ["S", "2i", 0.282, 0.938, 0.4431], ["S", "2i", 0.2838, 0.9471, 0.0599], ["S", "2i", 0.2626, 0.424, 0.1036], ["S", "2i", 0.301, 0.6949, 0.4873], ["S", "2i", 0.2962, 0.4068, 0.3998], ["S", "2i", 0.3539, 0.1345, 0.1595], ["S", "2i", 0.3331, 0.7017, 0.0025], ["S", "2i", 0.3852, 0.1469, 0.348], ["S", "2i", 0.4526, 0.0795, 0.7004], ["S", "2i", 0.4726, 0.2599, 0.8594], ["S", "2i", 0.4906, 0.409, 0.6901]], "relaxed_in": "r²SCAN+rVV10", "starting_structure": "a measured one from the Crystallography Open Database"}, "values": {"host_band_gap_eV": 2.75, "stable_charges": [0], "further_charges_may_be_stable": true, "transition_levels": [], "formation_energy_with_fermi_level_at_valence_band_top_eV": {"0": 0.41}, "formation_energy_with_fermi_level_in_mid_gap_eV": 0.41, "growth_for_these_energies": {"favours_the_defect": "most", "chemical_potentials_from_elements_at_0_K_eV": {"Al": -3.39, "Sb": -1.18}, "in_equilibrium_with": ["solid AlPS₄ from the Materials Project"]}}, "ground_state": {"method": "r²SCAN+rVV10", "program": "our DFT code", "energy_above_hull_meV_per_atom": 0, "magnetic_order": "none"}, "notes_on_the_results": {"notes": ["Charges from 0 to −2 were calculated, in a supercell of 144 atoms whose images lie 12.6 Å apart. There, at one mean-value k-point, away from Γ, VASP relaxed ten defect structures with PBEsol, and then, with r²SCAN+rVV10, the best at each charge that the defect held. A relaxation stops, often at its first step in the second functional, once it is predicted to gain under 4 meV more in the first or 8 meV in the second, and that gain is counted. One that runs out of steps may have up to 50 meV left. The size correction (after Kumagai and Oba) uses a static permittivity of 7 to 22 by axis. Of three sites it is on the one that is lowest at a charge of −2, by 0.04 and 0.05 eV in PBEsol. Its other charges were started only there, and on another site its levels may differ. Of the six sites that Sb has, only three were calculated.", "Aligned by the mean electrostatic potential, HSE06's valence-band top lies 0.31 eV below r²SCAN+rVV10's, and its conduction-band bottom 0.25 eV above r²SCAN+rVV10's, whose gap is 2.19 eV with the supercell's settings. These values leave out spin–orbit coupling, which narrows the ground state's gap by 0.04 eV. Unless it is said below, a deep level stays put while those edges move, so its depth changes by that edge's shift.", "The defect is neutral at every Fermi level, with no level in the gap.", "At a charge of 0, it has 5 S at 2.29 to 2.47 Å, where Sb had 5 S at 2.52 to 2.98 Å, and lies 0.6 Å off the site.", "No run was made at a positive charge, since the search stops where PBEsol shows no level of the defect's own for more holes, so such a state isn't ruled out.", "Only the nearest neighbours are listed, so longer bonds may be left out. HSE06 often makes so wide a gap too narrow, by a few tenths of an eV or, in the widest, by over 2 eV, so levels may lie further from one edge or both than is given, and one just inside the true gap may be missed. The edges' error also passes into the formation energies of charged states, and of those with a shallow or localised carrier."]}, "run_times": {"this_property": ["Our DFT code, r²SCAN single point, 2 runs (72 atoms): 3 s (6 k-points) and 3 s (24 k-points) on one H100 GPU.", "Our DFT code, r²SCAN single point with band energies, 3 runs (72 atoms, 6 k-points): from 24 s (bands at 14 k-points) to 55 s (bands at 32 k-points) on 16 vCPUs (AMD EPYC), summing to 2.2 min.", "Our DFT code, r²SCAN single point with band energies (72 atoms, 12 k-points, bands at 4 k-points): 4 s on one H100 GPU.", "Our DFT code, HSE06 single point (72 atoms, 4 k-points): 5.5 min on 32 vCPUs (AMD EPYC).", "Our DFT code, r²SCAN DFPT Γ-point phonons, permittivity and Born charges with their ground state (72 atoms, 8 k-points, further k-points of its own for the field's response): 53 min on 16 vCPUs (Intel Xeon).", "pydefect, finite-size charge corrections, 7 runs: 2 to 4 s each on 4 vCPUs (AMD EPYC), summing to 21 s.", "Its runs, timed or not, include those on the perfect crystal, and any on an element, but not those behind its hull of competing phases."]}}